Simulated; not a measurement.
{"formula": "Nb7Ru6B8", "space_group": "P6/m", "property": "phonon-limited electrical resistivity", "method": {"name": "Harmonic phonons and their coupling to the electrons by linear response in r²SCAN, without spin–orbit coupling, and then the Boltzmann equation, whose result our own script scales to the converged plasma energy", "program": "dft", "known_error": "In our tests it gave 0.35 to 1.6 times the measured resistivities of 37 compounds, and typically 0.85 times."}, "notes": ["The mesh of phonons stands for a supercell 12 Å wide. The electrons' smearing of 0.4 eV, with which the phonons were calculated, can hide a weak charge-density wave. For the sums over the Fermi surface, the phonons and their coupling were interpolated onto a much denser mesh.", "The resistivity that is given without an axis is the inverse of the conductivity's mean over directions, the mean free path is a mean too, and the plasma energy a root mean square.", "In our tests on 20 superconductors, λ in r²SCAN was typically 1.5 times the value inferred from experiment."], "caution": "Some of these results are doubtful; see the notes after them.", "structure": {"cell": {"a": 9.548, "c": 3.111}, "sites": [["Nb", "1a", 0, 0, 0], ["Nb", "6j", 0.0863, 0.3629, 0], ["Ru", "6k", 0.1543, 0.6404, 0.5], ["B", "2c", "1/3", "2/3", 0], ["B", "6k", 0.0653, 0.8467, 0.5]], "relaxed_in": "r²SCAN", "starting_structure": "a calculated one from the Materials Project"}, "values": {"resistivity_300K_microohm_cm": 76, "resistivity_by_axis_300K_microohm_cm": {"a": 160, "c": 38}, "resistivity_rise_300K_percent_per_K": 0.43, "resistivity_77K_microohm_cm": 7.3, "resistivity_of_8nm_wire_along_best_of_three_axes_300K_microohm_cm": 44, "current_weighted_mean_free_path_300K_nm": 3.6, "drude_lifetime_300K_fs": 9.8, "electronic_thermal_conductivity_by_wiedemann_franz_300K_W_per_m_K": 9.6, "plasma_energy_eV": 2.6, "plasma_energy_by_axis_eV": {"a": 1.7, "c": 3.7}, "root_mean_square_fermi_speed_1e6_m_per_s": 0.26, "states_of_both_spins_at_fermi_level_per_eV_per_atom": 0.42, "electron_phonon_coupling_lambda": 0.51, "transport_electron_phonon_coupling": 0.51, "phonon_energy_below_which_half_of_the_transport_coupling_lies_meV": 25, "phonon_energy_below_which_half_of_the_resistivity_at_77K_lies_meV": 20}, "ground_state": {"method": "r²SCAN", "program": "dft", "energy_above_hull_meV_per_atom": 0, "magnetic_order": "none"}, "notes_on_the_results": {"notes": ["The density of states is averaged over much less than 0.1 eV, and a mean over that range differs from it.", "In μΩ cm, the resistivity is 1207 times the transport coupling, λ_tr, over the square of the plasma energy in eV, times 0.85 for how fully 300 K excites the phonons, and times 0.95 for the rest: the current favours the states that scatter least, and the bands change within kT of the Fermi level. The rise with temperature and the value at 77 K are by Ziman's formula, which at 77 K lay 10 to 80% above the full Boltzmann equation in our tests.", "The wire is a square one along c, the best of three directions at right angles, whose walls scatter every electron diffusely. Wires in other directions may differ: in our two tests on cubic metals, they gave up to 7% more in NiAl, and about twice as much in ReO₃.", "The mean free path isn't scaled to the converged plasma energy, and its convergence with the mesh for the Fermi surface wasn't checked. With an eighth of the points on the mesh for the Fermi surface, the resistivity comes out within 1%, and the wire's differs by 1%. The density of states on the mesh for the Fermi surface is 3% above the converged one, so λ is probably about as much too high. The figure that is given for the states at the Fermi level is the converged one, and not the mesh's. The phonons' own mesh wasn't refined."]}, "run_times": {"this_property": ["r²SCAN single point (21 atoms, 72 k-points): 11 s on 4 vCPUs (AMD EPYC).", "r²SCAN single point (21 atoms, 432 k-points): 9 s on 16 vCPUs (AMD EPYC).", "r²SCAN relaxation (21 atoms, 192 k-points, 3 steps): 10 s on 16 vCPUs (AMD EPYC).", "r²SCAN DFPT electron–phonon coupling with its ground state, Boltzmann resistivity and Eliashberg equations (21 atoms, 432 k-points, 16-point q-mesh, 5,488-point fine k- and q-mesh): 55 min on 60 vCPUs (Intel Xeon).", "Together these used 55 vCPU-hours."]}}